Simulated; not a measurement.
{"series": "A free film of rutile (P4₂/mnm) SnO2 with (100) faces, 6 layers of cations thick, in a 2×1 cell, at its crystal's own lattice, with n × (NH3 taken up) on each face of the cell", "what_changes": "the number n", "about": "These values are gathered from the members' own records, and the series may have further members that aren't given here. A pair of members is compared in the methods that have both. The methods disagree on it if two put it in opposite orders, each by more than any stated margin, and it's otherwise too close to tell if one is within that margin. Signs are counted likewise. A percentage is null where the mean size is within the margin. Agreement between methods doesn't show that they're right.", "quantities": [{"quantity": "the mean surface energy of its two faces, against free NH3 at 0 K, in J/m²", "methods_and_checks": ["Single points, in VASP unless another code is named, on r²SCAN+rVV10 structures that the learned potential PET-MAD searched, at 0 K with static nuclei. One-shot HSE06 is HSE06's energy and levels on r²SCAN+rVV10's orbitals, without self-consistency. r²SCAN+rVV10's adsorption energies of water, with no vibrations, against 10 heats measured on oxides' powders: 39% off on average (our mark is 25%), and 10 are too large in size; the changes between them are 59% off (mark 50%), and 26 of 33 go the right way. This missed our marks. r²SCAN+rVV10's adsorption energies of water and ammonia, with no vibrations, against 6 from thermal desorption off single faces of TiO2 and MgO: 24% off on average (our mark is 25%), and 5 are too large in size; the changes between them are 40% off (mark 50%), and 6 of 6 go the right way. This met our marks. r²SCAN+rVV10's surface energies with water, against 7 measured on powders: 62% off on average (our mark is 25%), and 0 are too large in size; the changes between them are 92% off (mark 50%), and 13 of 17 go the right way. This missed our marks. A search with twice the effort, from another seed, found a lower form, by over 0.02 J/m², in 3 of 34 films with an ending or moved ions that keep their phase. The largest gain was 0.09 J/m², or 8% of their mean surface energy. The records give the forms so found, but a film with no such start may have missed as much."], "members": [{"member": "n = 1", "r²SCAN+rVV10": 0.702, "r²SCAN": 0.572, "PBEsol": 0.393, "LDA": 0.417, "one-shot HSE06": 0.545}, {"member": "n = 2", "r²SCAN+rVV10": 0.073, "r²SCAN": 0.054, "PBEsol": -0.119, "LDA": -0.347, "one-shot HSE06": 0.143}], "agreement": {"margin": 0.02, "all methods": {"on_each_member's_sign": {"agree": 1, "disagree": 1}, "on_each_pair's_order": {"agree": 1, "disagree": 0}}, "r²SCAN against r²SCAN+rVV10": {"on_each_member's_sign": {"agree": 2, "disagree": 0}, "on_each_pair's_order": {"agree": 1, "disagree": 0}, "mean_difference": -0.0745, "mean_absolute_difference_as_percent_of_the_mean_size": 19.2, "mean_absolute_difference_in_changes_between_members_as_percent_of_their_mean_size": 17.6}, "PBEsol against r²SCAN+rVV10": {"on_each_member's_sign": {"agree": 1, "disagree": 1}, "on_each_pair's_order": {"agree": 1, "disagree": 0}, "mean_difference": -0.25, "mean_absolute_difference_as_percent_of_the_mean_size": 64.6, "mean_absolute_difference_in_changes_between_members_as_percent_of_their_mean_size": 18.6}, "LDA against r²SCAN+rVV10": {"on_each_member's_sign": {"agree": 1, "disagree": 1}, "on_each_pair's_order": {"agree": 1, "disagree": 0}, "mean_difference": -0.352, "mean_absolute_difference_as_percent_of_the_mean_size": 91.0, "mean_absolute_difference_in_changes_between_members_as_percent_of_their_mean_size": 21.5}, "one-shot HSE06 against r²SCAN+rVV10": {"on_each_member's_sign": {"agree": 2, "disagree": 0}, "on_each_pair's_order": {"agree": 1, "disagree": 0}, "mean_difference": -0.0435, "mean_absolute_difference_as_percent_of_the_mean_size": 29.3, "mean_absolute_difference_in_changes_between_members_as_percent_of_their_mean_size": 36.1}}}, {"quantity": "the film's energy over the compound's usual crystal, against free NH3 at 0 K, in meV per cation", "methods_and_checks": ["Single points, in VASP unless another code is named, on r²SCAN+rVV10 structures that the learned potential PET-MAD searched, at 0 K with static nuclei. One-shot HSE06 is HSE06's energy and levels on r²SCAN+rVV10's orbitals, without self-consistency. r²SCAN+rVV10's adsorption energies of water, with no vibrations, against 10 heats measured on oxides' powders: 39% off on average (our mark is 25%), and 10 are too large in size; the changes between them are 59% off (mark 50%), and 26 of 33 go the right way. This missed our marks. r²SCAN+rVV10's adsorption energies of water and ammonia, with no vibrations, against 6 from thermal desorption off single faces of TiO2 and MgO: 24% off on average (our mark is 25%), and 5 are too large in size; the changes between them are 40% off (mark 50%), and 6 of 6 go the right way. This met our marks. r²SCAN+rVV10's surface energies with water, against 7 measured on powders: 62% off on average (our mark is 25%), and 0 are too large in size; the changes between them are 92% off (mark 50%), and 13 of 17 go the right way. This missed our marks. A search with twice the effort, from another seed, found a lower form, by over 0.02 J/m², in 3 of 34 films with an ending or moved ions that keep their phase. The largest gain was 0.09 J/m², or 8% of their mean surface energy. The records give the forms so found, but a film with no such start may have missed as much."], "members": [{"member": "n = 1", "r²SCAN+rVV10": 221.8, "r²SCAN": 180.8, "PBEsol": 124.3, "LDA": 131.8, "one-shot HSE06": 172.4}, {"member": "n = 2", "r²SCAN+rVV10": 23.0, "r²SCAN": 17.1, "PBEsol": -37.5, "LDA": -109.9, "one-shot HSE06": 45.1}], "agreement": {"margin": 3.0, "all methods": {"on_each_member's_sign": {"agree": 1, "disagree": 1}, "on_each_pair's_order": {"agree": 1, "disagree": 0}}, "r²SCAN against r²SCAN+rVV10": {"on_each_member's_sign": {"agree": 2, "disagree": 0}, "on_each_pair's_order": {"agree": 1, "disagree": 0}, "mean_difference": -23.4, "mean_absolute_difference_as_percent_of_the_mean_size": 19.2, "mean_absolute_difference_in_changes_between_members_as_percent_of_their_mean_size": 17.7}, "PBEsol against r²SCAN+rVV10": {"on_each_member's_sign": {"agree": 1, "disagree": 1}, "on_each_pair's_order": {"agree": 1, "disagree": 0}, "mean_difference": -79.0, "mean_absolute_difference_as_percent_of_the_mean_size": 64.5, "mean_absolute_difference_in_changes_between_members_as_percent_of_their_mean_size": 18.6}, "LDA against r²SCAN+rVV10": {"on_each_member's_sign": {"agree": 1, "disagree": 1}, "on_each_pair's_order": {"agree": 1, "disagree": 0}, "mean_difference": -111.0, "mean_absolute_difference_as_percent_of_the_mean_size": 91.1, "mean_absolute_difference_in_changes_between_members_as_percent_of_their_mean_size": 21.6}, "one-shot HSE06 against r²SCAN+rVV10": {"on_each_member's_sign": {"agree": 2, "disagree": 0}, "on_each_pair's_order": {"agree": 1, "disagree": 0}, "mean_difference": -13.7, "mean_absolute_difference_as_percent_of_the_mean_size": 29.2, "mean_absolute_difference_in_changes_between_members_as_percent_of_their_mean_size": 36.0}}}, {"quantity": "the film's gap, in eV", "methods_and_checks": ["Single points, in VASP unless another code is named, on r²SCAN+rVV10 structures that the learned potential PET-MAD searched, at 0 K with static nuclei. One-shot HSE06 is HSE06's energy and levels on r²SCAN+rVV10's orbitals, without self-consistency. The crystals' ionisation energies in HSE06, one-shot or self-consistent, against 9 from photoemission on oxides and GaN: 7% off on average (our mark is 10%), and 3 are too large in size; the changes between them are 71% off (mark 50%), and 24 of 27 go the right way. This missed our marks. A search with twice the effort, from another seed, found a lower form, by over 0.02 J/m², in 3 of 34 films with an ending or moved ions that keep their phase. The largest gain was 0.09 J/m², or 8% of their mean surface energy. The records give the forms so found, but a film with no such start may have missed as much. With hydrogen on the faces, the levels depend on which of several nearly tied arrangements is lowest. In 33 of our first 94 watered films with several forms, those within 0.1 eV of each other differed by over 0.5 eV in the vacuum's step, and by up to 1.9 eV, or 30% of an ionisation energy. One-shot gaps are wider than self-consistent ones by 10% in TiO2, 32% in CeO2, and within 5% of them in our other compounds that had both."], "members": [{"member": "n = 1", "r²SCAN+rVV10": 2.16, "one-shot HSE06": 3.23}, {"member": "n = 2", "r²SCAN+rVV10": 2.24, "one-shot HSE06": 3.31}], "agreement": {"margin": 0.05, "one-shot HSE06 against r²SCAN+rVV10": {"on_each_member's_sign": {"agree": 2, "disagree": 0}, "on_each_pair's_order": {"agree": 1, "disagree": 0}, "mean_difference": 1.07, "mean_absolute_difference_as_percent_of_the_mean_size": 48.6, "mean_absolute_difference_in_changes_between_members_as_percent_of_their_mean_size": 0.0}}}, {"quantity": "the crystal's ionisation energy through the film's faces, as their mean, in eV", "methods_and_checks": ["Single points, in VASP unless another code is named, on r²SCAN+rVV10 structures that the learned potential PET-MAD searched, at 0 K with static nuclei. One-shot HSE06 is HSE06's energy and levels on r²SCAN+rVV10's orbitals, without self-consistency. The crystals' ionisation energies in HSE06, one-shot or self-consistent, against 9 from photoemission on oxides and GaN: 7% off on average (our mark is 10%), and 3 are too large in size; the changes between them are 71% off (mark 50%), and 24 of 27 go the right way. This missed our marks. A search with twice the effort, from another seed, found a lower form, by over 0.02 J/m², in 3 of 34 films with an ending or moved ions that keep their phase. The largest gain was 0.09 J/m², or 8% of their mean surface energy. The records give the forms so found, but a film with no such start may have missed as much. With hydrogen on the faces, the levels depend on which of several nearly tied arrangements is lowest. In 33 of our first 94 watered films with several forms, those within 0.1 eV of each other differed by over 0.5 eV in the vacuum's step, and by up to 1.9 eV, or 30% of an ionisation energy. One-shot gaps are wider than self-consistent ones by 10% in TiO2, 32% in CeO2, and within 5% of them in our other compounds that had both."], "members": [{"member": "n = 1", "r²SCAN+rVV10": 6.29, "one-shot HSE06": 7.16}, {"member": "n = 2", "r²SCAN+rVV10": 4.88, "one-shot HSE06": 5.75}], "agreement": {"margin": 0.05, "one-shot HSE06 against r²SCAN+rVV10": {"on_each_member's_sign": {"agree": 2, "disagree": 0}, "on_each_pair's_order": {"agree": 1, "disagree": 0}, "mean_difference": 0.87, "mean_absolute_difference_as_percent_of_the_mean_size": 15.6, "mean_absolute_difference_in_changes_between_members_as_percent_of_their_mean_size": 0.0}}}, {"quantity": "the energy of the change from the bare film, against free NH3 at 0 K, in eV for each (NH3 taken up)", "methods_and_checks": ["Single points, in VASP unless another code is named, on r²SCAN+rVV10 structures that the learned potential PET-MAD searched, at 0 K with static nuclei. One-shot HSE06 is HSE06's energy and levels on r²SCAN+rVV10's orbitals, without self-consistency. r²SCAN+rVV10's adsorption energies of water, with no vibrations, against 10 heats measured on oxides' powders: 39% off on average (our mark is 25%), and 10 are too large in size; the changes between them are 59% off (mark 50%), and 26 of 33 go the right way. This missed our marks. r²SCAN+rVV10's adsorption energies of water and ammonia, with no vibrations, against 6 from thermal desorption off single faces of TiO2 and MgO: 24% off on average (our mark is 25%), and 5 are too large in size; the changes between them are 40% off (mark 50%), and 6 of 6 go the right way. This met our marks. r²SCAN+rVV10's surface energies with water, against 7 measured on powders: 62% off on average (our mark is 25%), and 0 are too large in size; the changes between them are 92% off (mark 50%), and 13 of 17 go the right way. This missed our marks. A search with twice the effort, from another seed, found a lower form, by over 0.02 J/m², in 3 of 34 films with an ending or moved ions that keep their phase. The largest gain was 0.09 J/m², or 8% of their mean surface energy. The records give the forms so found, but a film with no such start may have missed as much."], "members": [{"member": "n = 1", "r²SCAN+rVV10": -1.859, "r²SCAN": -1.671, "PBEsol": -1.658, "LDA": -2.124, "one-shot HSE06": -1.514}, {"member": "n = 2", "r²SCAN+rVV10": -1.526, "r²SCAN": -1.326, "PBEsol": -1.315, "LDA": -1.787, "one-shot HSE06": -1.139}], "agreement": {"margin": 0.03, "all methods": {"on_each_member's_sign": {"agree": 2, "disagree": 0}, "on_each_pair's_order": {"agree": 1, "disagree": 0}}, "r²SCAN against r²SCAN+rVV10": {"on_each_member's_sign": {"agree": 2, "disagree": 0}, "on_each_pair's_order": {"agree": 1, "disagree": 0}, "mean_difference": 0.194, "mean_absolute_difference_as_percent_of_the_mean_size": 11.5, "mean_absolute_difference_in_changes_between_members_as_percent_of_their_mean_size": 3.6}, "PBEsol against r²SCAN+rVV10": {"on_each_member's_sign": {"agree": 2, "disagree": 0}, "on_each_pair's_order": {"agree": 1, "disagree": 0}, "mean_difference": 0.206, "mean_absolute_difference_as_percent_of_the_mean_size": 12.2, "mean_absolute_difference_in_changes_between_members_as_percent_of_their_mean_size": 3.0}, "LDA against r²SCAN+rVV10": {"on_each_member's_sign": {"agree": 2, "disagree": 0}, "on_each_pair's_order": {"agree": 1, "disagree": 0}, "mean_difference": -0.263, "mean_absolute_difference_as_percent_of_the_mean_size": 15.5, "mean_absolute_difference_in_changes_between_members_as_percent_of_their_mean_size": 1.2}, "one-shot HSE06 against r²SCAN+rVV10": {"on_each_member's_sign": {"agree": 2, "disagree": 0}, "on_each_pair's_order": {"agree": 1, "disagree": 0}, "mean_difference": 0.366, "mean_absolute_difference_as_percent_of_the_mean_size": 21.6, "mean_absolute_difference_in_changes_between_members_as_percent_of_their_mean_size": 12.6}}}, {"quantity": "the mean surface stress, in N/m", "methods_and_checks": ["Single points, in VASP unless another code is named, on r²SCAN+rVV10 structures that the learned potential PET-MAD searched, at 0 K with static nuclei. One-shot HSE06 is HSE06's energy and levels on r²SCAN+rVV10's orbitals, without self-consistency. It hasn't been checked against measurements. A search with twice the effort, from another seed, found a lower form, by over 0.02 J/m², in 3 of 34 films with an ending or moved ions that keep their phase. The largest gain was 0.09 J/m², or 8% of their mean surface energy. The records give the forms so found, but a film with no such start may have missed as much."], "members": [{"member": "n = 1", "r²SCAN+rVV10": 1.59}, {"member": "n = 2", "r²SCAN+rVV10": 0.4}]}]}